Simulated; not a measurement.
{"formula": "C16H11N3", "space_group": "P-1", "property": "spin–orbit splittings at the band edges", "method": {"name": "r²SCAN with spin–orbit coupling", "program": "dft", "known_error": "In our tests on 11 semiconductors with no atom heavier than tellurium, r²SCAN's split-off energies were typically 5% under the measured ones (in Carrier and Wei, arXiv:cond-mat/0403409), while its gaps are usually too narrow, and its spin splittings have had only one test against measurement (Sakano et al., arXiv:1205.3005)."}, "notes": ["The bands, and so the gap, were made self-consistent with spin–orbit coupling, with no atom moved.", "The crystal has an inversion, which with time reversal keeps every level twofold, so no band's spins are split.", "Coordinates of k are in the reciprocal axes of the conventional cell."], "caution": "The crystal's structure or ground state is in some doubt; see the notes after the results.", "structure": {"cell": {"a": 8.393, "b": 8.901, "c": 8.845, "alpha": 62.94, "beta": 76.4, "gamma": 76.71}, "sites": [["C", "2i", 0.0095, 0.2608, 0.0216], ["C", "2i", 0.0217, 0.801, 0.257], ["C", "2i", 0.0253, 0.297, 0.1574], ["C", "2i", 0.0444, 0.8347, 0.3924], ["C", "2i", 0.122, 0.2534, 0.7443], ["C", "2i", 0.1333, 0.7933, 0.9784], ["C", "2i", 0.1424, 0.2852, 0.8796], ["C", "2i", 0.1529, 0.8237, 0.1137], ["C", "2i", 0.1647, 0.352, 0.1559], ["C", "2i", 0.1881, 0.8865, 0.3867], ["C", "2i", 0.2869, 0.3399, 0.8842], ["C", "2i", 0.2973, 0.3715, 0.0188], ["C", "2i", 0.3001, 0.8765, 0.114], ["C", "2i", 0.3146, 0.4212, 0.4891], ["C", "2i", 0.3179, 0.9068, 0.2467], ["C", "2i", 0.4449, 0.2194, 0.4297], ["H", "2i", 0.0544, 0.1779, 0.501], ["H", "2i", 0.0787, 0.7157, 0.7402], ["H", "2i", 0.1738, 0.3851, 0.2571], ["H", "2i", 0.2029, 0.9145, 0.4894], ["H", "2i", 0.2324, 0.8121, 0.8702], ["H", "2i", 0.2677, 0.5432, 0.4931], ["H", "2i", 0.3894, 0.3596, 0.7801], ["H", "2i", 0.3985, 0.8917, 0.0059], ["H", "2i", 0.408, 0.4147, 0.019], ["H", "2i", 0.4306, 0.947, 0.2462], ["H", "2i", 0.4673, 0.8531, 0.6319], ["N", "2i", 0.2523, 0.2769, 0.6028], ["N", "2i", 0.3364, 0.1445, 0.5654], ["N", "2i", 0.4368, 0.3893, 0.3778]], "relaxed_in": "r²SCAN+rVV10", "starting_structure": "a measured one from the Crystallography Open Database"}, "values": {"r²SCAN_gap_without_the_coupling_eV": 1.95, "r²SCAN_gap_with_the_coupling_eV": 1.95, "valence_top_at": "zone-boundary point k = (0.5, 0, 0)", "conduction_bottom_at": "zone-boundary point k = (0.5, 0, 0.5)", "valence_spin_splitting_meV": 0, "valence_spin_splitting_coefficient_α_eV_Å": 0, "conduction_spin_splitting_meV": 0, "conduction_spin_splitting_coefficient_α_eV_Å": 0}, "ground_state": {"method": "r²SCAN+rVV10", "program": "dft", "energy_above_hull_meV_per_atom": 217, "magnetic_order": "none"}, "notes_on_the_results": {"notes": ["Without the coupling, neither edge is a threefold level that lies clear of the other bands, so no split-off energy is given.", "The remaining notes are on the crystal's structure and ground state.", "In our tests on crystals of molecules, so narrow a gap in r²SCAN+rVV10 was typically 25 to 40% narrower than HSE06's, which may itself be too narrow."]}, "run_times": {"this_property": ["r²SCAN single point, 2 runs (60 atoms): 7 s (3×3×3 k-mesh) and 28 s (80 k-points) on 16 vCPUs (Intel Xeon).", "r²SCAN single point with band energies, 2 runs (60 atoms, 3×3×3 k-mesh): 15 s (bands at 39 k-points) and 59 s (bands at 94 k-points) on 16 vCPUs.", "r²SCAN+SOC single point with band energies (60 atoms, 3×3×3 k-mesh, with a search for the band edges over many further k-points): 25 s on 16 vCPUs (Intel Xeon).", "Together these used 36 vCPU-minutes."]}}